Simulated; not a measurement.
{"formula": "Sr4P2O", "space_group": "I4/mmm", "property": "shifts of the vibrations at Γ with pressure", "method": {"name": "harmonic modes at Γ, from force constants by displacements in r²SCAN+rVV10, in cells with 2% less and more volume, with the shape and atoms relaxed", "program": "The DFT code, with our own scripts for the modes and their slopes", "known_error": "In our tests on 14 insulators without moments, half of 62 measured slopes, all under 10 cm⁻¹ per GPa, were met within 0.4, and nine in ten within 1.1."}, "notes": ["A Grüneisen parameter is −d ln ν/d ln V, and a slope is that times the frequency over the bulk modulus, both at zero pressure and 0 K.", "In our tests, two codes' Grüneisen parameters differed by up to 0.15 for lines above 170 cm⁻¹, and mostly by up to 0.4 for those from 90 to 150, and none under 90 was compared. For a line near 90 cm⁻¹ that pressure softens fast, they were −5.9 and −4.4.", "Polar modes are taken at their transverse frequencies.", "Wavevectors q are in the reciprocal axes of the conventional cell.", "The remaining notes are on the crystal's structure and ground state.", "The gap in r²SCAN+rVV10 is typically 20 to 30% too narrow, by our tests."], "caution": "Some of these results are doubtful; see the notes after them.", "structure": {"cell": {"a": 4.785, "c": 15.935}, "sites": [["Sr", "4c", 0, 0.5, 0], ["Sr", "4e", 0, 0, 0.1748], ["P", "4e", 0, 0, 0.3647], ["O", "2a", 0, 0, 0]], "relaxed_in": "r²SCAN+rVV10", "starting_structure": "a calculated one from the Materials Project"}, "values": {"highest_mode_slope_cm-1_per_GPa": 12.4, "highest_mode_gruneisen_parameter": 1.8, "least_gruneisen_parameter_of_modes_from_50_cm-1": -0.1, "modes": [{"frequency_cm-1": 60, "symmetry": "Eu", "allowed_in": "infrared", "gruneisen_parameter": 2.2, "slope_cm-1_per_GPa": 2.4, "kinetic_energy_and_motion": "Sr 89%"}, {"frequency_cm-1": 77, "symmetry": "B2u", "allowed_in": "neither Raman nor infrared", "gruneisen_parameter": 0.2, "slope_cm-1_per_GPa": 0.3, "kinetic_energy_and_motion": "Sr 100%"}, {"frequency_cm-1": 77, "symmetry": "A2u", "allowed_in": "infrared", "gruneisen_parameter": 6.8, "slope_cm-1_per_GPa": 9.3, "kinetic_energy_and_motion": "O 58%, Sr 41%; stretches Sr–O"}, {"frequency_cm-1": 86, "symmetry": "Eg", "allowed_in": "Raman", "gruneisen_parameter": 1.8, "slope_cm-1_per_GPa": 2.7, "kinetic_energy_and_motion": "Sr 100%"}, {"frequency_cm-1": 134, "symmetry": "Eu", "allowed_in": "infrared", "gruneisen_parameter": 2.4, "slope_cm-1_per_GPa": 5.6, "kinetic_energy_and_motion": "P 64%, Sr 36%"}, {"frequency_cm-1": 139, "symmetry": "A1g", "allowed_in": "Raman", "gruneisen_parameter": 1.6, "slope_cm-1_per_GPa": 4.1, "kinetic_energy_and_motion": "Sr 100%"}, {"frequency_cm-1": 145, "symmetry": "Eg", "allowed_in": "Raman", "gruneisen_parameter": 1.8, "slope_cm-1_per_GPa": 4.6, "kinetic_energy_and_motion": "P 100%"}, {"frequency_cm-1": 168, "symmetry": "Eu", "allowed_in": "infrared", "gruneisen_parameter": -0.1, "slope_cm-1_per_GPa": -0.3, "kinetic_energy_and_motion": "Sr 81%"}, {"frequency_cm-1": 184, "symmetry": "A2u", "allowed_in": "infrared", "gruneisen_parameter": 0.75, "slope_cm-1_per_GPa": 2.4, "kinetic_energy_and_motion": "Sr 53%, P 34%"}, {"frequency_cm-1": 239, "symmetry": "A2u", "allowed_in": "infrared", "gruneisen_parameter": 0.89, "slope_cm-1_per_GPa": 3.8, "kinetic_energy_and_motion": "P 51%, O 25%, Sr 24%"}, {"frequency_cm-1": 261, "symmetry": "A1g", "allowed_in": "Raman", "gruneisen_parameter": 1.35, "slope_cm-1_per_GPa": 6.2, "kinetic_energy_and_motion": "P 100%"}, {"frequency_cm-1": 388, "symmetry": "Eu", "allowed_in": "infrared", "gruneisen_parameter": 1.8, "slope_cm-1_per_GPa": 12.4, "kinetic_energy_and_motion": "O 87%; stretches Sr–O"}], "bulk_modulus_GPa": 56, "percent_change_of_axes_for_1_percent_of_volume": {"a": 0.33, "c": 0.35}}, "ground_state": {"method": "r²SCAN+rVV10", "program": "dft", "energy_above_hull_meV_per_atom": 0, "magnetic_order": "none"}, "notes_on_the_results": {"notes": ["Its harmonic spectrum, by frozen waves, has a mode of 22i cm⁻¹ at q = (1/2, 1/2, 0), so the crystal may distort at 0 K, and all of this is for the undistorted structure."]}, "run_times": {"this_property": ["r²SCAN+rVV10 relaxation in a fixed cell, 5 runs (7 atoms, 243 k-points): from 6 s (1 step) to 8 s (2 steps) on 16 vCPUs (AMD EPYC), summing to 34 s.", "r²SCAN+rVV10 finite-difference Γ-point phonons with their ground state, 3 runs (7 atoms, 100 k-points): 17 to 21 s each on 16 vCPUs (AMD EPYC), summing to 59 s.", "Together these used 25 vCPU-minutes."]}}